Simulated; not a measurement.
{"formula": "C20H24N2O6S2", "space_group": "P-1", "property": "electric field gradients and quadrupole couplings", "method": {"name": "r²SCAN+rVV10", "program": "dft", "known_error": "In our tests on 74 crystals, 83 quadrupole couplings of various elements lay typically 10% from the measured ones, and within 25% four times in five, though small ones can be far off."}, "notes": ["The gradients are for atoms at rest. Vzz is the tensor's principal value of largest size. A coupling is the size of eQVzz/h, for the isotope's tabulated quadrupole moment Q (Stone, IAEA, INDC(NDS)-0833, 2021). A site's number counts its element's sites in the structure's order.", "Our tests had no ²H, and no ¹⁴N in a molecule. Where water or a CH₃, NH₃ or NH₄ group turns, a measured coupling is an average, and can be far smaller.", "The remaining notes are on the crystal's structure and ground state.", "In a crystal of molecules, the gap in r²SCAN+rVV10 was typically 35 to 45% narrower than by G₀W₀ in our tests."], "caution": "Some of these results are doubtful; see the notes after them.", "structure": {"cell": {"a": 5.834, "b": 8.524, "c": 9.868, "alpha": 90.05, "beta": 92.14, "gamma": 96.8}, "sites": [["C", "2i", 0.1183, 0.3002, 0.0322], ["C", "2i", 0.1053, 0.8804, 0.179], ["C", "2i", 0.1132, 0.4809, 0.5333], ["C", "2i", 0.1076, 0.7726, 0.9552], ["C", "2i", 0.1216, 0.1869, 0.8067], ["C", "2i", 0.2305, 0.278, 0.912], ["C", "2i", 0.2213, 0.8612, 0.0607], ["C", "2i", 0.236, 0.4024, 0.1434], ["C", "2i", 0.2817, 0.6284, 0.568], ["C", "2i", 0.3344, 0.7261, 0.4434], ["H", "2i", 0.0808, 0.4167, 0.628], ["H", "2i", 0.1446, 0.8952, 0.5204], ["H", "2i", 0.1754, 0.3634, 0.2422], ["H", "2i", 0.196, 0.4026, 0.4678], ["H", "2i", 0.1965, 0.7602, 0.8619], ["H", "2i", 0.2141, 0.1695, 0.7158], ["H", "2i", 0.2012, 0.525, 0.1307], ["H", "2i", 0.2111, 0.6994, 0.6446], ["H", "2i", 0.4062, 0.3319, 0.8999], ["H", "2i", 0.3981, 0.9139, 0.0528], ["H", "2i", 0.4231, 0.402, 0.144], ["H", "2i", 0.4435, 0.5919, 0.609], ["O", "2i", 0.1, 0.1065, 0.3594], ["O", "2i", 0.4379, 0.6828, 0.3478], ["O", "2i", 0.4769, 0.0475, 0.2763], ["N", "2i", 0.2468, 0.8698, 0.4434], ["S", "2i", 0.2457, 0.9926, 0.3127]], "relaxed_in": "r²SCAN+rVV10", "starting_structure": "a measured one from the Crystallography Open Database"}, "values": {"sites": {"C1": {"Vzz_1e21_V_per_m2": 3.63, "asymmetry": 0.16}, "C2": {"Vzz_1e21_V_per_m2": -2.19, "asymmetry": 0.45}, "C3": {"Vzz_1e21_V_per_m2": 0.95, "asymmetry": 0.64}, "C4": {"Vzz_1e21_V_per_m2": 2.68, "asymmetry": 0.08}, "C5": {"Vzz_1e21_V_per_m2": 3.32, "asymmetry": 0.22}, "C6": {"Vzz_1e21_V_per_m2": 2.82, "asymmetry": 0.02}, "C7": {"Vzz_1e21_V_per_m2": 3.25, "asymmetry": 0.22}, "C8": {"Vzz_1e21_V_per_m2": 0.8, "asymmetry": 0.38}, "C9": {"Vzz_1e21_V_per_m2": 1.03, "asymmetry": 0.89}, "C10": {"Vzz_1e21_V_per_m2": 3.86, "asymmetry": 0.82}, "H1": {"Vzz_1e21_V_per_m2": 2.72, "asymmetry": 0.04, "isotope": "2H", "quadrupole_coupling_size_MHz": 0.188, "highest_NQR_line_MHz": 0.143}, "H2": {"Vzz_1e21_V_per_m2": 3.11, "asymmetry": 0.22, "isotope": "2H", "quadrupole_coupling_size_MHz": 0.215, "highest_NQR_line_MHz": 0.173}, "H3": {"Vzz_1e21_V_per_m2": 2.82, "asymmetry": 0.04, "isotope": "2H", "quadrupole_coupling_size_MHz": 0.195, "highest_NQR_line_MHz": 0.148}, "H4": {"Vzz_1e21_V_per_m2": 2.74, "asymmetry": 0.03, "isotope": "2H", "quadrupole_coupling_size_MHz": 0.189, "highest_NQR_line_MHz": 0.144}, "H5": {"Vzz_1e21_V_per_m2": 2.88, "asymmetry": 0.07, "isotope": "2H", "quadrupole_coupling_size_MHz": 0.199, "highest_NQR_line_MHz": 0.152}, "H6": {"Vzz_1e21_V_per_m2": 2.83, "asymmetry": 0.05, "isotope": "2H", "quadrupole_coupling_size_MHz": 0.195, "highest_NQR_line_MHz": 0.149}, "H7": {"Vzz_1e21_V_per_m2": 2.76, "asymmetry": 0.01, "isotope": "2H", "quadrupole_coupling_size_MHz": 0.191, "highest_NQR_line_MHz": 0.144}, "H8": {"Vzz_1e21_V_per_m2": 2.75, "asymmetry": 0.06, "isotope": "2H", "quadrupole_coupling_size_MHz": 0.19, "highest_NQR_line_MHz": 0.145}, "H9": {"Vzz_1e21_V_per_m2": 2.86, "asymmetry": 0.05, "isotope": "2H", "quadrupole_coupling_size_MHz": 0.198, "highest_NQR_line_MHz": 0.151}, "H10": {"Vzz_1e21_V_per_m2": 2.9, "asymmetry": 0.04, "isotope": "2H", "quadrupole_coupling_size_MHz": 0.2, "highest_NQR_line_MHz": 0.153}, "H11": {"Vzz_1e21_V_per_m2": 2.82, "asymmetry": 0.04, "isotope": "2H", "quadrupole_coupling_size_MHz": 0.195, "highest_NQR_line_MHz": 0.148}, "H12": {"Vzz_1e21_V_per_m2": 2.72, "asymmetry": 0.03, "isotope": "2H", "quadrupole_coupling_size_MHz": 0.188, "highest_NQR_line_MHz": 0.143}, "O1": {"Vzz_1e21_V_per_m2": 12.5, "asymmetry": 0.12, "isotope": "17O", "quadrupole_coupling_size_MHz": 7.71, "highest_NQR_line_MHz": 2.31}, "O2": {"Vzz_1e21_V_per_m2": -15.5, "asymmetry": 0.01, "isotope": "17O", "quadrupole_coupling_size_MHz": 9.58, "highest_NQR_line_MHz": 2.87}, "O3": {"Vzz_1e21_V_per_m2": 11.5, "asymmetry": 0.2, "isotope": "17O", "quadrupole_coupling_size_MHz": 7.11, "highest_NQR_line_MHz": 2.12}, "N": {"Vzz_1e21_V_per_m2": -8.22, "asymmetry": 0.46, "Vzz_axis": "at 85° to the line to its nearest atom, an H", "isotope": "14N", "quadrupole_coupling_size_MHz": 4.06, "highest_NQR_line_MHz": 3.51}, "S": {"Vzz_1e21_V_per_m2": 5.96, "asymmetry": 0.33, "isotope": "33S", "quadrupole_coupling_size_MHz": 10.0, "highest_NQR_line_MHz": 5.09}}}, "ground_state": {"method": "r²SCAN+rVV10", "program": "dft", "energy_above_hull_meV_per_atom": 187, "magnetic_order": "none"}, "notes_on_the_results": {"notes": ["By Löwdin's projections, N's p orbital along the axis of Vzz holds 1.68 electrons, and the two across it 1.27 each on average. These counts move charge from anions to cations, so they compare only between sites with like neighbours, and to about 0.03 electron. In our tests such counts followed large changes of a gradient, but not always those of about 10%.", "Where the asymmetry is near 1, Vzz's sign and axis say little.", "The remaining notes are on the crystal's structure and ground state.", "Its volume ends 8% smaller than in the measured structure from which it began. The calculation leaves out thermal and zero-point expansion."]}, "run_times": {"this_property": ["r²SCAN+rVV10 single point with electric field gradients (54 atoms, 84 k-points): 20 s on 16 vCPUs (AMD EPYC).", "r²SCAN+rVV10 single point (54 atoms, 84 k-points): 29 s on 16 vCPUs (AMD EPYC).", "Together these used 13 vCPU-minutes."]}}